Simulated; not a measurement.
{"formula": "Y4CoAg", "space_group": "F-43m", "property": "relaxed structure and formation energy", "method": {"name": "r²SCAN", "program": "dft", "known_error": "On alloys and other crystals with few anions or none in our tests, it missed measured formation enthalpies by 0.05 eV per atom and volumes by 1.5% on average. Its competing phases and elements may have used any of our builds. Put on one zero, their energies agreed within 0.13 meV per atom in nine of ten, but about one magnetic run in fifty ended in another state."}, "notes": ["A learned potential took the relaxation's first steps, and DFT finished it. No distortion of lower symmetry was looked for, except any that an order of spins or orbitals brings, so the crystal may be unstable against one.", "The hull is built from a list of measured and predicted phases of these elements, in the same method. Most of those were relaxed by a learned potential and then loosely by DFT, which in a few left the potential's cell as it was.", "In our tests the cohesive energies of 22 transition metals missed by 0.4 eV per atom on average, and a compound carries its elements' errors in proportion.", "The states at the Fermi level are averaged over about 0.1 eV.", "A label such as Y1 counts that element's sites, in the structure's order.", "The formation energy is relative to hcp Y (ferromagnetic in r²SCAN, unlike the real metal; the moments lower that metal by about 40 meV per Y atom), ferromagnetic fcc Co (lower in r²SCAN than its usual form) and fcc Ag.", "Our list of phases has no other structure of this formula, so none was compared.", "r²SCAN puts the magnetic metals Cr, Fe and Co too low in energy beside many of their compounds, so one that has been made can seem unstable, most of all where that element is among its competing phases. In our tests, the formation energies of CoSb, Co₂P, Zr₂Co, HfCo₂, FeGe, FeSi and Cr₃Si lay about 0.1 to 0.2 eV per atom above measured ones, but those of Pt's alloys with Cr or Fe (CrPt₃, FePt, FePt₃ and Fe₃Pt) lay about as far below."], "values": {"formation_energy_eV_per_atom": -0.128, "energy_above_hull_meV_per_atom": 21, "cohesive_energy_eV_per_atom": 4.14, "band_gap_eV": 0.0, "states_at_fermi_level_per_eV_per_atom": 1.04, "unenhanced_sommerfeld_coefficient_mJ_per_K2_per_mol_of_atoms": 2.45, "density_g_per_cm3": 5.86, "volume_Å3_per_atom": 24.67, "magnetic_order": "none", "list_of_orders": [{"order": "spins opposed in 2/3 of the Co–Co pairs at 4.11 Å (0.4 μB on Co)", "energy_meV_per_magnetic_atom": -1.1}, {"order": "spins opposed in half of the Co–Co pairs at 4.11 Å (0.2 to 0.4 μB on Co)", "energy_meV_per_magnetic_atom": -0.4}, {"order": "no moments", "energy_meV_per_magnetic_atom": 0}], "dimensions_of_bonding": 3, "is_polar": false, "nearest_neighbours_Å": {"Y–Co": 2.73, "Ag–Ag": 3.02, "Y–Ag": 3.21}, "neighbours": {"Y1": "3 Co at 2.77 Å, 3 Ag at 3.37 Å and 6 Y (3 at 3.40 and 3 at 3.57 Å)", "Y2": "2 Ag at 3.21 Å, 2 Co at 3.40 Å and 10 Y (2 at 3.40, 4 at 3.53 and 4 at 3.54 Å)", "Y3": "2 Co at 2.73 Å (153° apart), 2 Ag at 3.44 Å and 10 Y (4 at 3.53, 4 at 3.55 and 2 at 3.57 Å)", "Co": "9 Y (3 at 2.73, 3 at 2.77 and 3 at 3.40 Å)", "Ag": "3 Ag at 3.02 Å and 9 Y (3 at 3.21, 3 at 3.37 and 3 at 3.44 Å) [icosahedron]"}, "lowest_mixture_of_other_formulas": [{"formula": "Y2Ag", "space_group": "Pnma", "share_of_atoms": 0.5, "formation_energy_eV_per_atom": -0.221, "structure_is_by_analogy": true}, {"formula": "YCo", "space_group": "R-3m", "share_of_atoms": 0.333, "formation_energy_eV_per_atom": -0.116, "structure_is_from": "the Materials Project"}, {"formula": "Y", "share_of_atoms": 0.167}], "energy_above_that_mixture_meV_per_atom": 21}, "structure": {"cell": {"a": 13.33}, "sites": [["Y", "16e", 0.0982, 0.0982, 0.0982], ["Y", "24f", 0.312, 0, 0], ["Y", "24g", 0.5617, 0.25, 0.25], ["Co", "16e", 0.891, 0.891, 0.891], ["Ag", "16e", 0.3302, 0.3302, 0.3302]], "relaxed_in": "r²SCAN", "before_relaxation": {"source": "a calculated one from the Alexandria database", "space_group": "F-43m", "cell": {"a": 13.367}, "sites": [["Y", "16e", 0.0985, 0.0985, 0.0985], ["Y", "24f", 0.3123, 0, 0], ["Y", "24g", 0.5615, 0.25, 0.25], ["Co", "16e", 0.8914, 0.8914, 0.8914], ["Ag", "16e", 0.331, 0.331, 0.331]]}}, "notes_on_the_results": {"notes": ["The relaxed crystal is itself among the listed phases, one from Alexandria.", "No state is clearly lower than this one, of those found from 12 collinear starts. The list's distances and energies, per Co, are from rougher runs with fewer k-points, on the structure relaxed from parallel spins. With the two compared states relaxed and with the full k-points, the lowest of them lies 1.1 meV per Co below this state, which is too little to count."]}, "run_times": {"relaxation_and_ground_state": ["The learned potential PET-OMat, first guess at the structure, which DFT may not use (24 atoms): 7 s on 4 vCPUs (Intel Xeon).", "r²SCAN single point, 5 runs (24 atoms): from 34 s (108 k-points, light settings) to 57 s (16 k-points, spin-polarised) on 4 vCPUs, summing to 3.6 min.", "r²SCAN single point, 16 runs (spin-polarised): from 28 s (24 atoms, 5×5×5 k-mesh, light settings) to 9.7 min (48 atoms, 108 k-points) on 16 vCPUs, summing to 41 min.", "r²SCAN relaxation (24 atoms, 4×4×4 k-mesh, 5 steps): 73 s on 4 vCPUs (Intel Xeon 6975P-C).", "r²SCAN single point with band energies (24 atoms, 5×5×5 k-mesh, bands at 32 k-points): 2.2 min on 4 vCPUs (Intel Xeon 6975P-C).", "Together these used 11 vCPU-hours."]}}